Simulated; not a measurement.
{"formula": "CaMgNi10", "space_group": "Pmmm", "property": "magnetocrystalline anisotropy and orbital moments", "method": {"name": "r²SCAN with spin–orbit coupling, in the projected form, by second variation, summed by tetrahedra, without the spins' canting", "program": "dft", "known_error": "On 20 ferromagnetic metals in our tests, given their measured structures and orders, it had the measured easy direction for 16 and the anisotropy constant within a factor of two for 10, but another order can reverse its sign. r²SCAN has no unique form for spins that can tilt. On 60 random magnets with small cells, in the DFT code but with smearing, older PAW data and coarser k-meshes, the spin–orbit part in its multicollinear form, which we trust less, differed from the projected form's by a median of 21%, and had the other sign for 6."}, "notes": ["The anisotropy field is 2K/M, the magnetic hardness is √(K/μ₀M²), and the bound on the energy product is for a coercivity as large as that field.", "The anisotropy is for 0 K, and includes the dipolar energy. We haven't tested the orbital moments against measurements.", "An element's sites are numbered as they come in the structure.", "The remaining notes are on the crystal's structure and ground state.", "r²SCAN can give a metal moments that are too large, or that the real one lacks, and can choose the wrong order."], "values": {"anisotropy_constant_MJ_per_m3": 0.78, "anisotropy_energy_meV_per_magnetic_atom": 0.075, "easy_axis": "a", "hard_axis": "b", "direction_is_clear_of_the_k_point_error": true, "anisotropy_field_T": 5.0, "magnetic_hardness_parameter": 2.54, "bound_on_the_energy_product_kJ_per_m3": 30, "spin_magnetisation_T": 0.39, "orbital_moments_μB": {"spins along a": {"Ca": -0.002, "Ni1": 0.046, "Ni2": 0.053, "Ni3": 0.048, "Ni4": 0.044, "Ni5": 0.048}, "spins along c": {"Ca": -0.001, "Ni1": 0.044, "Ni2": 0.049, "Ni3": 0.049, "Ni4": 0.05, "Ni5": 0.04}}}, "structure": {"cell": {"a": 3.918, "b": 4.77, "c": 8.289}, "sites": [["Ca", "1a", 0, 0, 0], ["Mg", "1g", 0, 0.5, 0.5], ["Ni", "1d", 0.5, 0, 0.5], ["Ni", "1f", 0.5, 0.5, 0], ["Ni", "2q", 0, 0, 0.3419], ["Ni", "2r", 0, 0.5, 0.1788], ["Ni", "4v", 0.5, 0.2532, 0.2558]], "relaxed_in": "r²SCAN", "starting_structure": "a calculated one from the Alexandria database"}, "ground_state": {"method": "r²SCAN", "program": "dft", "energy_above_hull_meV_per_atom": 58, "magnetic_order": "ferromagnetic"}, "notes_on_the_results": {"notes": ["Spin–orbit coupling is added to the collinear state by second variation. In r²SCAN the spin moments within atomic spheres are Ca −0.05, Ni1 0.61, Ni2 0.66, Ni3 0.55, Ni4 0.56, Ni5 0.62 μB.", "The easiest direction is a. Spins along c cost 0.075 meV per magnetic atom more, and along b, the hardest, 0.083. The barrier between the first two is K = 0.78 MJ/m³, to within about 0.10 from the k-points and how they are summed.", "In meV per magnetic atom, the energy along c less that along a is made of +0.093 from spin–orbit coupling in second variation with smearing, −0.019 from removing the smearing and +0.001 from the dipolar fields between the atoms (without a sample's shape). Half the change in each element's spin–orbit energy is Ca +0.000, Mg +0.000, Ni +0.093. That splits what two elements cause together equally between them, and would add up to the first part if second order were exact.", "Orbital moments are means over a site's atoms, projected on orthogonalised (Löwdin) atomic orbitals, in second variation, and positive where parallel to the atom's spin.", "The dipolar part is summed over the spin density of the run without spin–orbit coupling. It leaves out each atom's field on itself, taking an atom to be all the points that lie nearest to it.", "In its projected form, r²SCAN sees the spin density only along the direction that is being tested, so a tilt of the spins away from that direction has no exchange field. Symmetry lets the spins cant when they lie along some of these directions. The projected form leaves out the energy of that canting, which can exceed the whole anisotropy, and reverse its sign.", "The finest k-mesh has 6,912 points. The directions' energies are summed on it by tetrahedra, which have no smearing but converge more slowly with the k-mesh. The density, the spin and orbital moments and the elements' shares have a Gaussian smearing of 0.1 eV. The PAW data and the cutoff, of 528 eV, are the defaults of the DFT code."]}, "run_times": {"this_property": ["r²SCAN single point (12 atoms, 256 k-points, spin-polarised): 30 s on 8 vCPUs (Intel Xeon).", "NumPy and SciPy, dipolar sum over the spin density: 5 s on 8 vCPUs (Intel Xeon).", "r²SCAN single point with force-theorem magnetic anisotropy, continued from the converged state, 2 runs (12 atoms, 256 k-points, spin-polarised): 5.2 min (2,048-point k-mesh for the non-self-consistent bands) and 11 min (6,912-point k-mesh for the non-self-consistent bands) on 8 vCPUs (Intel Xeon).", "Together these used 2.3 vCPU-hours."]}}